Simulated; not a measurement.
{"formula": "Mg2Mn3TiS8", "space_group": "C2/m", "property": "orbital make-up of the electronic states", "method": {"name": "r²SCAN, with Löwdin's projections of the states", "program": "our DFT code", "known_error": "In our tests on 61 crystals, our DFT code and VASP agreed within 0.05 eV on a centre and 1 point on a share nine times in ten, but another choice of orbitals often changes a share by 10 to 60% of itself, and typically moves a centre by 0.1 eV, or by 0.3 for an early metal's d and 0.7 for a metal's p."}, "notes": ["Our DFT code projects the states on free atoms' orbitals, made orthogonal by Löwdin's method, and our own script averages over energy, so counts and shares are approximate.", "A shell's centre is the mean energy of the middle 80% of its filled states, over all its element's atoms, and its marks are the means around their 10% and 90% points. Its count includes its share of the bonds, so a formally empty shell has one too.", "Energies are from the Fermi level, and states are counted down to −12 eV, or −17 for Ti 3d and S 3p. A shell may have gaps between its marks, so its centre is a mean and needn't be a level. Weight in a distant band can pull a mark far out, and the centre too.", "Densities of states are of both spins, and are converged to about 5%, except beside narrow peaks and in dips. Those at the Fermi level are averaged over about 0.1 eV, so beside a steep edge they take in its tail.", "The rest of the states lies in shells that aren't named, such as most elements' outer s, or in no orbital, as between the atoms. Most metals' empty p shells aren't projected on, so their neighbours' counts and shares take in part of that weight.", "The remaining notes are on the crystal's structure and ground state.", "Without a U, r²SCAN can turn an insulating sulfide or selenide with moments into a metal, as r²SCAN did GaV₄S₈ in our tests, though most such metals had no gap in HSE06 either.", "r²SCAN can give a metal moments that are too large, or that the real one lacks, and can choose the wrong order."], "caution": "The crystal's structure or ground state is in some doubt; see the notes after the results.", "values": {"filled_shells": {"Mn 3d": {"electrons_per_atom": 5.2, "centre_eV": -3.47, "lower_mark_eV": -4.9, "upper_mark_eV": -1.5}, "Ti 3d": {"electrons_per_atom": 2.5, "centre_eV": null, "lower_mark_eV": null, "upper_mark_eV": -1.0}, "S 3p": {"electrons_per_atom": 5.0, "centre_eV": -3.4, "lower_mark_eV": -5.3, "upper_mark_eV": -1.5}}, "states_at_the_fermi_level_per_eV_per_atom": 0.22, "mean_states_per_eV_per_atom_in_ranges_from_the_fermi_level": {"−1.5 to 0 eV": 0.26, "−0.3 to 0 eV": 0.2, "0 to 0.3 eV": 0.34, "0 to 1.5 eV": 0.4}, "shares_at_the_fermi_level_percent": {"S 3p": 53, "Mn 3d": 32, "Ti 3d": 10, "the rest": 6}, "states_at_the_fermi_level_per_eV_per_atom_of_its_element": {"Mn 3d": 0.33, "Ti 3d": 0.3, "S 3p": 0.2}}, "structure": {"cell": {"a": 12.384, "b": 7.467, "c": 7.477, "beta": 127.08}, "sites": [["Mg", "4i", 0.3762, 0, 0.6117], ["Mn", "2a", 0, 0, 0], ["Mn", "4e", 0.25, 0.25, 0], ["Ti", "2c", 0, 0, 0.5], ["S", "4i", 0.2427, 0, 0.7513], ["S", "4i", 0.2443, 0, 0.2064], ["S", "8j", 0.0092, 0.2256, 0.7511]], "relaxed_in": "r²SCAN", "starting_structure": "a calculated one from the Materials Project"}, "ground_state": {"method": "r²SCAN", "program": "our DFT code", "energy_above_hull_meV_per_atom": 62, "magnetic_order": "ferrimagnetic"}, "notes_on_the_results": {"notes": ["Part of Ti 3d lies far down, among the s bands, which pull its lower mark down to −8.3 eV, and can pull its centre too, which comes out at −3.51 eV, so neither is given as a value.", "Within 1.5 eV of the Fermi level the density of states, per eV and atom and averaged over about 0.1 eV, is highest (0.85) at +1.00 eV. It stays above half of that from +0.63 to +1.18 eV. Within 1.5 eV of the Fermi level it is lowest (0.083) at +1.30 eV.", "The remaining notes are on the crystal's structure and ground state.", "The crystal's relaxation began in space group R-3m with 14 atoms in the primitive cell, and didn't keep that symmetry.", "Against the structure on which the magnetic orders were first compared, the lowest one's relaxation strains the crystal by up to 4.6% and shifts atoms by up to 0.11 Å."]}, "run_times": {"this_property": ["Our DFT code, r²SCAN single point with density of states (14 atoms, 7×7×7 k-mesh, 13×13×13 k-mesh for the density of states, spin-polarised): 2.4 min on 16 vCPUs (AMD EPYC)."]}}